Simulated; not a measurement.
{"formula": "CrTa2Se4", "space_group": "C2/m", "property": "magnetic ground state among collinear orders", "method": {"name": "r²SCAN", "program": "dft", "known_error": "On metals of V to Ni other than oxides and halides in our tests, it told rightly whether a magnet has a net moment or is an antiferromagnet in 82 of 96, made strong magnets' net moments 14% too large on average, and gave moments to 13 of 22 that have no magnetic order. Its competing phases and elements may have used any of our builds. Put on one zero, their energies agreed within 0.13 meV per atom in nine of ten, but about one magnetic run in fifty ended in another state."}, "notes": ["The moments are spins alone, and a site's is that within a sphere whose radius is about 0.4 of its atom's shortest bond.", "A label such as Se2 counts that element's sites, in the structure's order.", "The values with spin–orbit coupling rest on a further run, with no atom moved and the spins started along c. All the others leave it out.", "Plain r²SCAN's moments in the antiferromagnetic metals that we tested were about right where the measured ones are large, but 1 to 2 μB too high where those are about 2 μB or less. Plain r²SCAN also gives moments, small or large, to many metals that have no magnetic order.", "Without a U, r²SCAN can turn an insulating sulfide or selenide with moments into a metal, as r²SCAN did GaV₄S₈ in our tests, though most such metals had no gap in HSE06 either.", "r²SCAN puts the magnetic metals Cr, Fe and Co too low in energy beside many of their compounds, so this crystal's energy above the hull may be too high."], "caution": "Some of these results are doubtful; see the notes after them.", "structure": {"cell": {"a": 13.846, "b": 3.489, "c": 6.328, "beta": 114.89}, "sites": [["Cr", "2a", 0, 0, 0], ["Ta", "4i", 0.256, 0, 0.3226], ["Se", "4i", 0.1025, 0, 0.453], ["Se", "4i", 0.3606, 0, 0.0183]], "relaxed_in": "r²SCAN", "starting_structure": "a guess, made by putting other elements into a known structure and scaling its cell"}, "values": {"magnetic_order": "antiferromagnetic", "kind_of_order_is_decided_in_this_method": true, "net_moment_μB_per_formula_unit": 0.0, "site_moments_μB": {"Cr": [3.39, -3.39], "Se2": [0.06, -0.06]}, "with_spin_orbit": {"sizes_of_spin_moments_μB": {"Cr": 3.39}}, "without_it_on_the_same_k_points": {"sizes_of_spin_moments_μB": {"Cr": 3.39}}, "list_of_orders": [{"order": "the ground state's order (spins opposed in none of the Cr–Cr pairs at 3.51 Å, all at 6.32 Å and none at 7.13 Å)", "energy_meV_per_magnetic_atom": -8.6}, {"order": "spins opposed in none of the Cr–Cr pairs at 3.51 Å, half at 6.32 Å and none at 7.13 Å", "energy_meV_per_magnetic_atom": -4.0}, {"order": "parallel spins", "energy_meV_per_magnetic_atom": 0}, {"order": "spins opposed in none of the Cr–Cr pairs at 3.51 Å, none at 6.32 Å and all at 7.13 Å", "energy_meV_per_magnetic_atom": 12.0}, {"order": "spins opposed in all of the Cr–Cr pairs at 3.51 Å, all at 6.32 Å and half at 7.13 Å", "energy_meV_per_magnetic_atom": 53}]}, "ground_state": {"method": "r²SCAN", "program": "dft", "energy_above_hull_meV_per_atom": 35}, "notes_on_the_results": {"notes": ["By their coarse meshes of k-points, the list's energies can be several meV off.", "Spins are parallel out to 3.49 Å, and opposed in all of the Cr–Cr pairs at 6.33 Å and in none at 6.98 Å. The spins form alternating (001) layers, 5.7 Å apart.", "This is the lowest state found from nine collinear starts. The list's distances and energies, per Cr, are from rougher runs with fewer k-points, on the structure relaxed from parallel spins. With the two compared states relaxed and with the full k-points, this state lies 16.4 meV per Cr below parallel spins. The list leaves out further states, from +17.1 up."]}}